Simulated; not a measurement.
{"formula": "In2GeF6", "space_group": "Fm-3m", "property": "electric field gradients and quadrupole couplings", "method": {"name": "r²SCAN", "program": "dft", "known_error": "In our tests on 74 crystals, 83 quadrupole couplings of various elements lay typically 10% from the measured ones, and within 25% four times in five, though small ones can be far off."}, "notes": ["The gradients are for atoms at rest. Vzz is the tensor's principal value of largest size.", "Spin–orbit coupling is left out, which can move the gradients at and beside In. In our tests it moved some heavy elements' by next to nothing, and Bi's in Bi₂Se₃ by over half.", "The remaining notes are on the crystal's structure and ground state.", "The gap of a halide in r²SCAN is typically 25 to 35% too narrow, by our tests."], "caution": "The crystal's structure or ground state is in some doubt; see the notes after the results.", "values": {"sites": {"In": {"Vzz_1e21_V_per_m2": 0.0}, "Ge": {"Vzz_1e21_V_per_m2": 0.0}, "F": {"Vzz_1e21_V_per_m2": 11.9, "asymmetry": 0.0, "Vzz_axis": "along ⟨100⟩ (towards a neighbouring Ge)"}}}, "structure": {"cell": {"a": 8.518}, "sites": [["In", "8c", 0.25, 0.25, 0.25], ["Ge", "4a", 0, 0, 0], ["F", "24e", 0.2122, 0, 0]], "relaxed_in": "r²SCAN", "starting_structure": "a calculated one from the Alexandria database"}, "ground_state": {"method": "r²SCAN", "program": "dft", "energy_above_hull_meV_per_atom": 171, "magnetic_order": "none"}, "notes_on_the_results": {"notes": ["Among the atoms of F, Vzz lies along 3 different directions.", "By Löwdin's projections, F's p orbital along the axis of Vzz holds 1.76 electrons, and the two across it 1.92 each on average. These counts move charge from anions to cations, so they compare only between sites with like neighbours, and to about 0.03 electron. In our tests an imbalance of under 0.2 electron followed the gradient poorly.", "The remaining notes are on the crystal's structure and ground state.", "Another structure of this formula, one built by analogy with a form of Tl₂GeF₆, in space group P-3m1, lies 8 meV per atom below the crystal."]}, "run_times": {"this_property": ["r²SCAN single point with electric field gradients (9 atoms, 6×6×6 k-mesh): 4 s on 4 vCPUs (AMD EPYC).", "r²SCAN single point (9 atoms, 6×6×6 k-mesh): 6 s on 4 vCPUs (AMD EPYC).", "Together these used 40 vCPU-seconds."]}}